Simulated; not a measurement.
{"formula": "Gd3MoO7", "space_group": "Pnma", "property": "refractive index and optical absorption", "method": {"name": "r²SCAN+U by independent particles, moved to HSE06's gap, without excitons, local fields, phonons or spin–orbit coupling", "program": "dft", "known_error": "We have no test on magnets, and in our tests on 54 other crystals with direct gaps over 1.2 eV, it missed the refractive index measured below the gap by 3% on average."}, "notes": ["In a magnet one shift for all transitions is crude, and those within an ion's own shell, which colour many such crystals, are missing. r²SCAN+U misplaces the f levels of Gd, so the transitions from or to them are unreliable.", "The onsets share the error of HSE06's gap. In our one test on a magnet of a 4d or 5d metal HSE06's gap was about 2 eV wider than the measured one, and in 44 magnetic insulators of 3d metals it missed by 0.7 eV on average.", "The remaining notes are on the crystal's structure and ground state.", "The gap in r²SCAN+U may be too narrow, but a U on Mo or W can also open a gap in a crystal that is really a metal.", "r²SCAN+U can choose the wrong magnetic order, or give one to a crystal that really has none."], "caution": "Some of these results are doubtful; see the notes after them.", "structure": {"cell": {"a": 7.396, "b": 10.666, "c": 7.543}, "sites": [["Gd", "4c", 0.017, 0.25, 0.2], ["Gd", "8d", 0.2466, 0.5256, 0.0417], ["Mo", "4c", 0.4959, 0.25, 0.7548], ["O", "4c", 0.2449, 0.25, 0.6505], ["O", "8d", 0.0398, 0.1262, 0.9498], ["O", "8d", 0.0454, 0.6086, 0.3952], ["O", "8d", 0.2396, 0.6164, 0.7684]], "relaxed_in": "r²SCAN+U (U = 2.7 eV on Mo)", "starting_structure": "a calculated one from the Alexandria database"}, "values": {"refractive_index_at_long_wavelengths": 2.22, "electronic_permittivity": 4.94, "refractive_index_at_589_nm": 2.28, "refractive_index_at_589_nm_by_polarisation": {"along a": 2.24, "along b": 2.35, "along c": 2.26}, "birefringence_at_long_wavelengths": 0.113, "birefringence_at_589_nm": 0.108, "abbe_number": null, "onset_of_direct_absorption_at_1_per_μm_eV": 1.92, "onset_above_band_gap_eV": 0.45, "onset_of_direct_absorption_at_10_per_μm_eV": 3.84, "direct_absorption_at_589_nm_per_μm": 0.45, "efficiency_of_an_ideal_solar_cell_0.5_μm_thick_by_direct_absorption_percent": 12.8}, "ground_state": {"method": "r²SCAN+U", "program": "dft", "energy_above_hull_meV_per_atom": 3, "magnetic_order": "ferrimagnetic"}, "notes_on_the_results": {"notes": ["Every transition is moved up by 0.27 eV, which makes the least direct gap 1.67 eV, as in HSE06. The band gap in HSE06 is 1.47 eV, and without phonons nothing is absorbed between the two.", "The transition across r²SCAN+U's least direct gap, at Γ, is forbidden or nearly so: its Kane energy 2|p|²/m is under 0.01 eV. The first transition at that point whose mean Kane energy is 1 eV or more lies 2.75 eV higher.", "Some polarisation reaches 1 per μm at 1.70 eV, and at 1.97 eV all of them do, a spread of 0.27 eV. By axis, it is first reached at 1.92 eV along a, 1.70 eV along b and 1.97 eV along c. In between, the strongest absorption falls back to 0.47 per μm, at 1.87 eV.", "Up to 9 eV, the mean ε₂, smoothed by 0.1 eV, has peaks of 0.21 at 2.0 eV, 0.26 at 2.5 eV and 3.7 at 5.6 eV.", "Light of 589 nm lies above the direct gap, so the index there is the real part of a complex one, which we haven't tested and which can change fast with the wavelength. The mean index rises by 0.0170 from 656 to 486 nm, for an Abbe number of 75.7, which doesn't count, since the crystal absorbs at or near those wavelengths.", "Sunlight (AM1.5G) offers 30.0 mA/cm² above the band gap of 1.47 eV, of which a film 500 nm thick on a mirror, with no reflection at its front, absorbs 12.1 by direct transitions. With only the radiative loss of a perfect absorber with that gap, a film's efficiency would be 12.8%.", "HSE06 can hold up moments and open a false gap in a compound of a 4d or 5d metal that is really a metal, as many ruthenates and molybdates are."]}, "run_times": {"this_property": ["HSE06 single point with band energies, 2 runs (44 atoms, 18 k-points, bands at 8 k-points, spin-polarised): 2.2 to 2.4 min each on 32 vCPUs (AMD EPYC).", "PBEsol+U single point, 2 runs (44 atoms, 4 k-points, spin-polarised): 21 to 23 s each on 4 vCPUs (AMD EPYC).", "PBEsol+U search for the lowest filling of the orbitals (44 atoms, 4 k-points, spin-polarised, light settings): 3.5 min on 16 vCPUs (AMD EPYC).", "r²SCAN+U single point with independent-particle optics (44 atoms, 72 k-points, 36-point k-mesh for the optics, 529 bands, k·p interpolation between the k-points, spin-polarised): 4.5 min on 16 vCPUs (Intel Xeon).", "r²SCAN+U single point with independent-particle optics (44 atoms, 72 k-points, 1 k-point for the optics, 220 empty bands, spin-polarised): 3.9 min on 16 vCPUs (AMD EPYC).", "Together these used 5.7 vCPU-hours."]}}